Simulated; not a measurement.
{"material": "amorphous Al₃₈Si₃₆B₂₆ oxide", "family": "silicate glasses and oxynitrides", "design": {"base": "B", "second": "Si", "second_percent": 36, "third": "Al", "third_percent": 38, "fourth": null, "fourth_percent": 0, "nitrogen": 0}, "nominal_atomic_percent": {"Al": 14.18, "B": 9.7, "O": 62.69, "Si": 13.43}, "method": "One cell of this glass, which learned potentials quenched from the melt and DFT then relaxed. One cell's values scatter about the glass's. Springs kept the hot anions from pairing. So fast a quench leaves more disorder than a real glass has, and the composition may really crystallise or unmix. VASP then calculated the cells in r²SCAN+rVV10 at one k-point, without spin. A cell counts as relaxed if no force is over 0.15 eV/Å. A learned potential proposes how the ions follow a strain or a field, and directions in which it slides are pinned. That can leave one cell's modulus a fifth too high. The moduli are Voigt's averages, an upper bound. Neighbours are counted within 1.32 times the cation's usual distance to its three nearest anions, and their means are over the cations. The mean bond length averages each kind of bond's median. The formation energy is from the elements' crystals and molecules, whose runs had their own cutoff and k-meshes, with no correction. The electrons' responses are plain r²SCAN's. The spectrum is of independent electrons on a finer mesh, with the empty bands raised by HSE06's shift. Tauc's line is fitted where α is 30,000 to 200,000 per cm, and no gap is given where it ends well below the cells' lowest transitions. The index is at 633 nm, from ε∞ in a finite field, with that spectrum's dispersion.", "check_against_measurements": {"summary": "Against measurements on dense films and bulk glasses of oxides and oxynitrides, this method's mean error, and its root-mean-square error in a change, were: density 1% low and 5% (45 cases); Young's modulus 18% low and 21% (29 cases); index 1% high and 3% (34 cases); dielectric constant κ 3% low and 37% (76 cases); Tauc gap 13% low and 23% (31 cases, and 1 with no value). Over amorphous materials of all sorts, they were 1% high and 2% for 50 bond lengths, and 1% high and 13% for 53 coordination numbers. No formation energy or thermal conductivity was compared.", "properties": {"density": {"bar": "met", "least_change_taken_as_resolved": "12%"}, "Young's modulus": {"bar": "missed, with an error in a change of 21% (23% among films), against a bar of 11% and 64% for predicting no change", "least_change_taken_as_resolved": "26%"}, "refractive index": {"bar": "missed, with an error in a change of 4.1% among films, against a bar of 3.5% and 19% for predicting no change", "least_change_taken_as_resolved": "7%"}, "dielectric constant κ": {"bar": "missed, with an error in a change of 37% (45% among films), against a bar of 15% and 90% for predicting no change", "least_change_taken_as_resolved": "57%"}, "Tauc gap": {"bar": "missed, with an error in a change of 23%, against a bar of 9% and 39% for predicting no change", "least_change_taken_as_resolved": "26%"}, "mean bond length": {"bar": "missed, with an error in a change of 2.7% among films, against a bar of 2% and 22% for predicting no change", "least_change_taken_as_resolved": "4%"}, "mean coordination number": {"bar": "missed, with an error in a change of 13% (15% among films), against a bar of 10% and 69% for predicting no change", "least_change_taken_as_resolved": "17%"}}}, "atoms_in_the_cell": {"Al": 15, "B": 9, "O": 64, "Si": 14}, "density_g_per_cm3": 2.253, "youngs_modulus_gpa": 67.593, "mean_coordination": 3.895, "mean_bond_length_angstrom": 1.647, "formation_energy_ev_per_atom": -2.902, "static_dielectric_constant": 4.666, "refractive_index": 1.498, "tauc_gap_ev": 6.666, "bulk_modulus_gpa": 45.71, "shear_modulus_gpa": 26.961, "electronic_dielectric_constant": 2.218, "hse06_gap_between_levels_at_gamma_ev": 5.574, "failures": [], "structure_from_the_learned_potential": {"cubic_cell_side_angstrom": 11.233, "positions_angstrom": {"Al": [[7.674, 7.585, 3.312], [9.15, 2.16, 4.434], [3.326, 3.782, 1.895], [9.697, 5.999, 7.657], [4.879, 0.181, 9.092], [4.334, 7.413, 3.976], [8.688, 0.017, 6.628], [5.534, 2.602, 9.035], [8.271, 1.336, 9.991], [3.551, 9.63, 7.764], [10.611, 3.373, 9.157], [7.565, 4.262, 9.106], [1.01, 10.446, 6.054], [1.52, 0.431, 9.37], [7.943, 5.435, 1.732]], "B": [[7.573, 0.525, 1.35], [10.123, 8.683, 6.596], [3.96, 4.636, 4.655], [0.962, 5.602, 9.404], [5.112, 8.051, 2.033], [10.424, 7.307, 10.018], [9.961, 7.236, 1.231], [10.997, 1.062, 7.853], [10.036, 3.936, 6.281]], "O": [[4.91, 0.313, 5.226], [9.135, 11.096, 9.852], [8.308, 1.559, 0.672], [2.785, 10.149, 6.183], [0.78, 0.226, 7.492], [4.818, 1.562, 7.704], [3.064, 10.924, 8.918], [3.527, 8.012, 8.267], [3.829, 7.833, 2.325], [4.504, 8.895, 4.83], [5.962, 7.426, 2.999], [4.372, 1.68, 10.136], [7.875, 9.107, 4.062], [3.137, 10.882, 3.557], [11.123, 6.563, 9.042], [6.607, 5.435, 5.853], [4.483, 5.619, 7.672], [8.889, 4.09, 1.293], [5.699, 8.879, 1.142], [6.616, 5.759, 0.731], [2.253, 5.925, 9.174], [7.883, 5.759, 3.611], [4.524, 3.882, 5.706], [1.666, 3.669, 1.323], [7.126, 0.701, 6.682], [8.866, 3.015, 9.535], [1.195, 9.972, 2.207], [0.501, 10.475, 10.051], [6.342, 3.754, 7.787], [9.767, 7.379, 6.705], [0.252, 1.844, 8.92], [10.788, 2.329, 0.453], [9.171, 9.645, 6.777], [3.934, 10.953, 0.669], [3.955, 2.19, 1.525], [0.171, 8.986, 6.251], [8.702, 7.112, 1.819], [9.74, 1.144, 7.453], [5.155, 10.38, 7.527], [10.298, 2.886, 5.544], [9.136, 4.964, 5.925], [10.079, 9.914, 0.742], [0.819, 0.093, 4.589], [10.533, 4.272, 7.541], [4.749, 6.386, 10.083], [10.973, 7.807, 1.92], [7.963, 0.042, 2.528], [8.896, 0.395, 4.84], [10.006, 8.551, 9.721], [6.074, 4.027, 10.163], [3.97, 6.0, 4.822], [4.188, 4.782, 0.799], [10.129, 9.917, 3.295], [6.488, 0.119, 0.716], [0.527, 4.437, 9.876], [2.001, 1.4, 11.039], [3.496, 4.038, 3.573], [10.172, 6.706, 11.226], [5.445, 10.044, 10.013], [6.694, 1.332, 9.368], [1.278, 1.289, 2.308], [8.422, 5.664, 8.752], [7.768, 3.265, 4.504], [9.759, 2.116, 2.842]], "Si": [[3.743, 6.534, 8.807], [5.436, 4.711, 6.751], [5.354, 5.26, 11.102], [10.238, 10.057, 10.351], [10.952, 9.429, 2.015], [3.644, 1.271, 0.303], [5.357, 10.225, 0.335], [7.788, 4.79, 4.959], [3.867, 10.349, 4.883], [1.1, 2.232, 1.015], [5.568, 0.507, 6.68], [9.463, 2.606, 1.381], [1.595, 11.218, 3.195], [8.685, 10.445, 3.707]]}}, "structure_relaxed_by_dft": {"cubic_cell_side_angstrom": 11.225, "positions_angstrom": {"Al": [[7.675, 7.569, 3.321], [9.166, 2.146, 4.435], [3.312, 3.784, 1.905], [9.692, 5.986, 7.637], [4.898, 0.191, 9.094], [4.339, 7.406, 3.977], [8.685, 0.023, 6.622], [5.516, 2.612, 9.034], [8.248, 1.329, 9.985], [3.555, 9.635, 7.758], [10.598, 3.37, 9.173], [7.564, 4.264, 9.108], [1.015, 10.454, 6.045], [1.522, 0.439, 9.357], [7.939, 5.427, 1.739]], "B": [[7.555, 0.512, 1.358], [10.122, 8.676, 6.596], [3.957, 4.633, 4.662], [0.961, 5.595, 9.396], [5.102, 8.033, 2.029], [10.402, 7.294, 9.997], [9.95, 7.226, 1.221], [10.99, 1.074, 7.845], [10.049, 3.918, 6.282]], "O": [[4.903, 0.331, 5.215], [9.105, 11.083, 9.829], [8.298, 1.541, 0.668], [2.79, 10.157, 6.177], [0.79, 0.244, 7.478], [4.812, 1.579, 7.695], [3.069, 10.925, 8.909], [3.537, 8.012, 8.253], [3.82, 7.799, 2.321], [4.5, 8.903, 4.809], [5.961, 7.421, 3.009], [4.361, 1.693, 10.133], [7.884, 9.086, 4.081], [3.13, 10.889, 3.548], [11.115, 6.553, 9.025], [6.616, 5.429, 5.859], [4.491, 5.602, 7.683], [8.871, 4.077, 1.292], [5.684, 8.862, 1.137], [6.629, 5.772, 0.721], [2.256, 5.916, 9.161], [7.877, 5.74, 3.614], [4.534, 3.868, 5.707], [1.66, 3.677, 1.316], [7.125, 0.708, 6.664], [8.849, 3.006, 9.541], [1.198, 9.973, 2.185], [0.49, 10.479, 10.027], [6.355, 3.746, 7.785], [9.764, 7.37, 6.693], [0.25, 1.848, 8.923], [10.771, 2.329, 0.437], [9.174, 9.647, 6.786], [3.917, 10.941, 0.66], [3.926, 2.183, 1.537], [0.185, 8.989, 6.257], [8.7, 7.099, 1.839], [9.731, 1.153, 7.444], [5.156, 10.39, 7.518], [10.319, 2.88, 5.529], [9.144, 4.957, 5.933], [10.067, 9.918, 0.727], [0.811, 0.092, 4.575], [10.529, 4.255, 7.551], [4.735, 6.388, 10.091], [10.974, 7.803, 1.889], [7.948, 0.035, 2.538], [8.904, 0.389, 4.839], [9.999, 8.544, 9.699], [6.064, 4.033, 10.153], [3.993, 5.997, 4.837], [4.209, 4.771, 0.826], [10.124, 9.903, 3.277], [6.461, 0.116, 0.731], [0.523, 4.434, 9.885], [1.992, 1.403, 11.02], [3.462, 4.044, 3.583], [10.127, 6.697, 11.203], [5.44, 10.03, 10.004], [6.664, 1.322, 9.37], [1.263, 1.295, 2.292], [8.433, 5.656, 8.755], [7.781, 3.246, 4.523], [9.753, 2.1, 2.834]], "Si": [[3.741, 6.531, 8.803], [5.445, 4.703, 6.752], [5.356, 5.264, 11.104], [10.22, 10.049, 10.324], [10.948, 9.423, 1.992], [3.63, 1.272, 0.304], [5.342, 10.21, 0.336], [7.797, 4.777, 4.966], [3.862, 10.357, 4.872], [1.094, 2.24, 1.0], [5.564, 0.528, 6.667], [9.45, 2.592, 1.375], [1.586, 11.216, 3.178], [8.685, 10.43, 3.708]]}}, "run_times": ["melt and quench on the learned potential PET-MAD-S 1.6 (with VASP's single points, to correct its pressure), 6 runs (99 to 102 atoms): 6,320 to 8,778 s each on 4 vCPUs (AMD EPYC).", "r²SCAN+rVV10 relaxation in VASP, 6 runs (99 to 102 atoms): 193 to 539 s each on 16 vCPUs (AMD EPYC, Intel Xeon).", "r²SCAN response to a field in VASP, 4 runs (99 to 102 atoms): 537 to 1,494 s each on 16 vCPUs (AMD EPYC, Intel Xeon).", "r²SCAN response to a field in VASP (again, by damped steps, as the Born charges had missed their sum rule), 3 runs (99 to 102 atoms): 975 to 2,071 s each on 16 vCPUs (AMD EPYC, Intel Xeon).", "r²SCAN+rVV10 force constants in VASP, 4 runs (99 to 102 atoms): 438 to 824 s each on 16 vCPUs (AMD EPYC, Intel Xeon).", "r²SCAN+rVV10 elastic constants in VASP, 6 runs (99 to 102 atoms): 643 to 1,176 s each on 16 vCPUs (AMD EPYC, Intel Xeon).", "HSE06 levels in VASP, 4 runs (99 to 102 atoms): 75 to 184 s each on 16 vCPUs (AMD EPYC, Intel Xeon).", "r²SCAN optical spectrum in VASP, 4 runs (99 to 102 atoms): 469 to 759 s each on 16 vCPUs (AMD EPYC)."]}